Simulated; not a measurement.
{"formula": "YBi3O6", "space_group": "R-3", "property": "large polarons", "method": {"name": "r²SCAN, by Fröhlich's model and Feynman's solution of it, from the band masses, the Born charges and the vibrations at Γ", "program": "dft", "known_error": "In our tests on six simple semiconductors and halides, the electrons' coupling lay within 20% of the value that follows from measurements in five (listed by Devreese, arXiv:cond-mat/0004497) and was half of it in CuCl (whose measured phonon we took from memory), and holes, edges of d or f bands and compounds of Pb, Bi or Po weren't tested."}, "notes": ["Spin–orbit coupling is left out. Where an edge is made of the levels of Bi, other than s levels, it can change that carrier's mass severalfold, and the other values change with the mass.", "Masses are in electron masses, at the polar phonons' energy from each band edge, and α is the Fröhlich coupling. The model leaves out short-range forces, which can trap a carrier whatever its α.", "Here k is in the reciprocal vectors of the cell that is given.", "The remaining notes are on the crystal's structure and ground state.", "With spin–orbit coupling a gap in r²SCAN is usually too narrow, so it needn't be nearer the real one than the gap without."], "values": {"electron_frohlich_coupling": 3.2, "electron_polaron_binding_meV": 161, "electron_polaron_mass_m_e": 2.4, "hole_frohlich_coupling": null, "hole_polaron_binding_meV": null, "hole_polaron_mass_m_e": null, "mean_longitudinal_polar_phonon_meV": 48}, "structure": {"cell": {"a": 10.379, "c": 11.126}, "sites": [["Y", "3a", 0, 0, 0], ["Y", "3b", 0, 0, 0.5], ["Bi", "18f", 0.0496, 0.2561, 0.2078], ["O", "18f", 0.0212, 0.1739, 0.8649], ["O", "18f", 0.0517, 0.2044, 0.3917]], "relaxed_in": "r²SCAN", "starting_structure": "a calculated one from the Materials Project"}, "ground_state": {"method": "r²SCAN", "program": "dft", "energy_above_hull_meV_per_atom": 88, "magnetic_order": "none"}, "notes_on_the_results": {"notes": ["ε∞ is 5.10 and ε₀ is 35.8, and 1/ε∞ − 1/ε₀, as a mean over directions, is 0.167. The longitudinal polar modes that screen most lie between 21 and 76 meV. One mean stands for them only roughly.", "Electrons, at the zone-boundary point k = (0, 1, 0.5): the conductivity mass is 1.2, and α uses ⟨√m⟩² = 1.2. Summed over the polar modes, α is 3.20, and with a mean phonon of 48 meV the length √(ħ/2mω) is 8.1 Å. The polaron is bound by 161 meV, and its mass is 2.4.", "Holes, at the zone-boundary point k = (0.5, 0.5, 0): the conductivity mass is 2.0, and α uses ⟨√m⟩² = 2.1. Summed over the polar modes, α is 4.26, and with a mean phonon of 48 meV the length √(ħ/2mω) is 6.1 Å. The polaron is bound by 219 meV, and its mass is 6.3. None of these numbers for the holes counts as a value, since in r²SCAN another valley at Γ, or a flat stretch of the band, lies within 0.05 eV of their edge, and the model leaves that out.", "The remaining notes are on the crystal's structure and ground state.", "Without spin–orbit coupling, a wide gap in r²SCAN of an oxide of Bi is typically within about 10% of the measured edge of absorption."]}, "run_times": {"this_property": ["r²SCAN DFPT Γ-point phonons, permittivity and Born charges with their ground state (20 atoms, 54 k-points, further k-points of its own for the field's response): 5 s on one H100 GPU.", "r²SCAN single point with band energies, 2 runs (20 atoms, 32 k-points): 13 s (bands at 77 k-points) and 21 s (bands at 189 k-points) on 16 vCPUs (AMD EPYC).", "r²SCAN single point with band energies, 3 runs (20 atoms, 32 k-points, bands at 3 k-points): 10 to 13 s each on 4 vCPUs (AMD EPYC), summing to 36 s.", "Together these used 11 vCPU-minutes and 5 s of an H100."]}}